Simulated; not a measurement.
{"step": "N2H4* → 2 NH2*", "covered_by": "(Cp)*, 3 in the cell, or 1.8 a nm²", "abbreviations": {"Cp": "cyclopentadienyl, C5H5"}, "face": "Ru(10-15)", "about": "Part of a network of reactions for the thermal atomic layer deposition of Ru on itself. The slab was cut from the crystal at rev-vdW-DF2's lattice (a = 2.711, c = 4.276 Å), and is 7.2 Å thick, with its lowest 50% of atoms held. It has narrow (0001) terraces, between steps of both close-packed sorts. In rev-vdW-DF2's tests of this slab with Cl, CO and an adatom, a finer k-mesh than the energies' moved an energy of adsorption by up to 0.01 eV (0.6%), a wider cell (where the site was the same) by 0.01 eV (0.6%), and more held layers by 0.13 eV (7.0%), where the percentages are of those energies' mean size.", "method": "Plane-wave PAW DFT in our DFT code. rev-vdW-DF2 made the structures and vibrations, from starts that learned potentials proposed, and r²SCAN+rVV10, optB88-vdW and RPBE are single points on those structures. optB88-vdW is close kin to rev-vdW-DF2, so their agreement shows little. RPBE has no dispersion, so it binds large fragments too weakly, to the slab and to each other. A star marks what is adsorbed. Energies are electronic, with no zero-point energy unless they say so. PET-MAD ran with D3 dispersion. The slab is Ru100, with its lowest 50 atoms held, in a cell of 1.69 nm² by 22.5 Å, with a dipole correction. Its k-mesh is 2×2 shifted for structures and 2×2 shifted for energies, which are extrapolated from a Gaussian smearing of 0.2 eV. Each energy had a search for lower electronic states. rev-vdW-DF2's also tested for a magnet, and the other methods have spin only where it found one. In a bond or a structure the slab's atoms are marked (s) and the layer's (l), and z is from the slab's highest atom under the layer alone. Atoms count as bonded within 1.22 times the sum of their covalent radii plus 0.1 Å, and hollows of different stacking aren't told apart. Wavenumbers are with the slab held still, so by the reduced mass the stretch of a bond to one of its atoms is too low, by up to about half where that atom is much the lighter. The layer is held still too, so the stretch of a heavy atom's bond to one of its light atoms can be several times too low. The layer's copies are spectators, and whatever the equation names is added to them. Every structure has that same count, which stay whole on the slab but are arranged anew, and its energy is taken against the layer alone, as its own search arranged it, which needn't be the lowest way. What is added can squeeze the spectators into the rest of a small cell, which can cost more than on a wide face at this coverage. Only a metal atom that is added, bare or in a complex, may bond to spectators, and not if one of its ligands is their like. Any other bond to one counts as another species, and so as another step. Whether such a layer would form, or last at a process's temperature, isn't tested here. Each reactant and product is at its lowest found, in a cell of its own with the whole layer.", "the_layer_alone_in_rev-vdW-DF2": {"copies_by_their_bonds": {"C to 1 Ru (×4); C to 2 Ru": 2, "C to 1 Ru (×5)": 1}}, "search": "The learned potential PET-MAD began 18 scans and 40 guesses with the bonds half made, tried tops in 112 further arrangements of the spectators, and refined the lowest. Another search began from a low pose of N2H4* that DFT had relaxed, and DFT also tried pulling that apart. DFT tried only the lowest few paths, and a lower one may exist. Moves between sites, of the spectators too, are taken to be faster than the step.", "known_errors": ["Against 15 barriers of small molecules on Ru, Rh, Ir and NiAl, derived from measurements (three are those of functionals that match molecular beams, one of them RPBE), the mean absolute error was 0.41 eV (46% of the mean size) in rev-vdW-DF2, 0.50 (55%) in r²SCAN+rVV10, 0.35 (39%) in optB88-vdW and 0.16 (18%) in RPBE. On average rev-vdW-DF2 put the 7 from the gas 0.56 eV (77%) too low, the 5 splittings on the surface 0.29 eV (31%) too low and the 3 recombinations 0.28 eV (22%) too high. In rev-vdW-DF2, 29 differences between them of over 0.2 eV (0.87 on average) were 58% off, and 86% had the right sign. So rev-vdW-DF2 missed our pass mark (0.2 eV and 25%, with differences under 50% off and 85% right in sign). RPBE met it. Trends between faces are barely tested. No measured case had a halogen, a precursor or a large ligand, or was on Mo or a silicide.", "That check is of clean faces. Among spectators only two values were checked, water's binding among O on Ru and CO's barrier to burning among O on Rh (with 0.44 of a layer, against the measured 0.5), and the mean absolute error was 0.18 eV (20% of the mean size) in rev-vdW-DF2, 0.33 (37%) in r²SCAN+rVV10, 0.18 (21%) in optB88-vdW and 0.27 (30%) in RPBE. These are too few for a pass.", "A lower arrangement may exist. A fragment that is no step's reactant has seldom had such a start.", "Of 161 random states and tops on covered faces, a search twice as long from another seed found one lower by over 0.1 eV for 29 (18%), by 1.12 eV at most, and only a higher one for 25. It found one for 1 of the 2 that had none.", "In 14 random cases with no spin in the narrower cells, VASP's r²SCAN+rVV10 gave the saddles' heights over their two ends within 0.008 eV of this program's on average (1.0% of their mean size), and 0.04 eV at worst."], "outcome": "The top is a saddle that was converged on DFT's forces, with a negative curvature along its mode. DFT relaxations from its two sides gave the structures before and after it. Those could stop at 0.05 eV/Å, so either may be a shelf and no true minimum.", "top_above_the_reactants_eV": {"covered": {"rev-vdW-DF2": 0.22, "r²SCAN+rVV10": 0.32, "optB88-vdW": 0.19, "RPBE": 0.19, "range": "0.13 eV, 57% of their mean size (0.13 eV without RPBE)"}, "clean": {"rev-vdW-DF2": 0.3, "r²SCAN+rVV10": 0.39, "optB88-vdW": 0.26, "RPBE": 0.27}}, "top_above_the_free_molecule_eV": {"covered": {"rev-vdW-DF2": -1.51, "r²SCAN+rVV10": -1.61, "optB88-vdW": -1.47, "RPBE": -0.44, "range": "1.17 eV, 93% of their mean size (0.14 eV without RPBE)", "signs": "agree"}, "clean": {"rev-vdW-DF2": -1.74, "r²SCAN+rVV10": -1.85, "optB88-vdW": -1.74, "RPBE": -0.92}}, "top_above_the_products_eV": {"covered": {"rev-vdW-DF2": 2.59, "r²SCAN+rVV10": 2.83, "optB88-vdW": 2.63, "RPBE": 2.78, "range": "0.24 eV, 9% of their mean size (0.24 eV without RPBE)"}, "clean": {"rev-vdW-DF2": 2.72, "r²SCAN+rVV10": 2.93, "optB88-vdW": 2.72, "RPBE": 2.76}}, "reaction_energy_eV": {"covered": {"rev-vdW-DF2": -2.37, "r²SCAN+rVV10": -2.52, "optB88-vdW": -2.44, "RPBE": -2.59, "range": "0.22 eV, 9% of their mean size (0.15 eV without RPBE)", "signs": "agree"}, "clean": {"rev-vdW-DF2": -2.42, "r²SCAN+rVV10": -2.54, "optB88-vdW": -2.46, "RPBE": -2.49}}, "rise_of_the_top_from_the_clean_face_eV": {"rev-vdW-DF2": 0.23, "r²SCAN+rVV10": 0.25, "optB88-vdW": 0.26, "RPBE": 0.48, "range": "0.25 eV, 82% of their mean size (0.03 eV without RPBE)", "signs": "agree"}, "rates": {"about": "By transition-state theory, at kT/h over the highest in free energy of the top and the two sides, with no tunnelling, diffusion or count of equivalent paths. Where two fragments meet, a constant is per site, and is to be multiplied by both coverages. The adsorbate's atoms vibrate harmonically on a rigid slab, with imaginary modes and those under 50 cm⁻¹ raised to that, which understates the entropy of what is loosely bound. They leave out the layer's own vibrations and the entropy of its arrangements.", "°C": [200, 300, 400], "forward": {"rev-vdW-DF2_zero_point_change_to_the_top_eV": -0.11, "rev-vdW-DF2_prefactor_over_the_top_at_300_°C_per_s": "9.5e+12", "log10_rate_constant_per_s": {"rev-vdW-DF2": [11.7, 12.0, 12.2], "r²SCAN+rVV10": [10.6, 11.1, 11.5], "optB88-vdW": [12.0, 12.2, 12.4], "RPBE": [12.0, 12.2, 12.4], "range": [1.4, 1.1, 0.9], "range_without_RPBE": [1.4, 1.1, 0.9]}}, "backward": {"rev-vdW-DF2_zero_point_change_to_the_top_eV": -0.01, "rev-vdW-DF2_prefactor_over_the_top_at_300_°C_per_s": "1.2e+13", "log10_rate_constant_per_s": {"rev-vdW-DF2": [-14.5, -9.7, -6.3], "r²SCAN+rVV10": [-17.0, -11.8, -8.0], "optB88-vdW": [-14.9, -10.0, -6.5], "RPBE": [-16.5, -11.3, -7.6], "range": [2.5, 2.1, 1.7], "range_without_RPBE": [2.5, 2.1, 1.7]}}, "from_the_gas": {"about": "Of an ideal gas that is trapped at every collision, and then either leaves or takes this step, on 15 sites a nm². It assumes a free way to where the path begins, which may be a ready hole in the layer, so the real chance may be orders of magnitude lower.", "collisions_per_site_and_s_at_10_Pa": [14000.0, 13000.0, 12000.0], "log10_chance_per_collision_if_the_way_in_is_free": {"rev-vdW-DF2": [0.0, 0.0, 0.0], "r²SCAN+rVV10": [0.0, 0.0, 0.0], "optB88-vdW": [0.0, 0.0, 0.0], "RPBE": [0.0, -0.2, -0.4], "range": [0.0, 0.2, 0.4], "range_without_RPBE": [0.0, 0.0, 0.0]}}}, "in_rev-vdW-DF2": {"apart": {"N2H4*": "N to 1 Ru (×2)", "NH2*": "N to 2 Ru"}, "along_the_path": {"before": {"eV_against_the_top_on_the_structures_mesh": -0.29, "parting_N1–N4_Å": 1.46, "bonded": "N to 1 Ru (×2)"}, "top": {"eV_against_the_top_on_the_structures_mesh": 0.0, "parting_N1–N4_Å": 1.78, "bonded": "N to 1 Ru (×2)"}, "after": {"eV_against_the_top_on_the_structures_mesh": -2.16, "parting_N1–N4_Å": 4.07, "bonded": "N to 2 Ru; N to 1 Ru"}}, "at_the_top": {"bonds_to_the_slab_Å": {"N1–Ru(s)": [2.07], "N4–Ru(s)": [2.07]}, "own_bonds_Å": {"N1–H2": 1.03, "N1–H3": 1.03, "N1–N4": 1.78, "N4–H5": 1.03, "N4–H6": 1.03}, "bader_charge_e": -0.09, "bader_charges_e": {"N1": -0.78, "H2": 0.36, "H3": 0.38, "N4": -0.79, "H5": 0.36, "H6": 0.38}, "work_function_eV": {"the_layer_alone": 3.99, "with_it": 3.46}, "wavenumbers_cm-1": "514i 74 134 170 381 403 517 540 826 866 897 976 1440 1467 3247 3301 3365 3419", "to_the_nearest_spectators_Å": ["H2–H(l) 2.07", "H5–H(l) 2.44", "H6–H(l) 3.47"], "structure_Å": "N1 0.00 0.00 1.84; H2 -0.93 -0.04 2.29; H3 0.68 0.37 2.51; N4 0.52 -1.70 1.69; H5 0.95 -1.97 2.59; H6 -0.39 -2.17 1.59; Ru(s) 0.24 0.66 -0.10; Ru(s) 1.50 -1.67 -0.13; H(l) -2.84 -0.25 1.54; H(l) 3.05 -3.20 2.37; H(l) -0.19 -5.63 1.56"}}, "notes": ["Some of the clean face's values are from a cell of another width."], "doubts": ["The barrier to getting through the layer from the gas has no estimate here, and may be what limits this step."], "run_times": ["a search for a fragment's layers with the learned potential PET-MAD (200 atoms): 5,025 s on 16 vCPUs (AMD EPYC).", "anneals by molecular dynamics, and relaxations with a learned potential, and not DFT (130 atoms): 131 s on one shared H100.", "relaxations with a learned potential, and not DFT (130 atoms): 1 s on one shared H100.", "rev-vdW-DF2 relaxation of a slab in our DFT code, 4 runs (130 atoms): 871 to 1,435 s each on 16 vCPUs (AMD EPYC).", "rev-vdW-DF2 single point on a slab in our DFT code, with a search for lower electronic states, 4 runs (130 to 136 atoms): 76 to 2,264 s each on 16 vCPUs (AMD EPYC, Intel Xeon).", "a search for a fragment's poses with the learned potential PET-MAD (106 atoms): 258 s on 16 vCPUs (AMD EPYC).", "a search for a step's saddles with the learned potential PET-MAD, 3 runs (106 to 136 atoms): 1,205 to 3,203 s each on 16 vCPUs (AMD EPYC, Intel Xeon).", "a search for a fragment's poses among spectators with the learned potential PET-MAD (136 atoms): 562 s on 16 vCPUs (Intel Xeon).", "rev-vdW-DF2 search for a saddle and its ends in our DFT code, with the learned potential PET-MAD choosing the steps, 3 runs (136 atoms): 3,896 to 9,788 s each on 16 vCPUs (AMD EPYC, Intel Xeon).", "r²SCAN+rVV10 single point on a slab in our DFT code, with a search for lower electronic states, 2 runs (130 to 136 atoms): 964 to 1,019 s each on 16 vCPUs (Intel Xeon).", "optB88-vdW single point on a slab in our DFT code, with a search for lower electronic states, 2 runs (130 to 136 atoms): 98 to 143 s each on 16 vCPUs (AMD EPYC, Intel Xeon).", "RPBE single point on a slab in our DFT code, with a search for lower electronic states, 2 runs (130 to 136 atoms): 66 to 100 s each on 16 vCPUs (AMD EPYC, Intel Xeon).", "rev-vdW-DF2 force constants of an adsorbate by finite differences in our DFT code (136 atoms): 1,682 s on 16 vCPUs (Intel Xeon)."]}